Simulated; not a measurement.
{"formula": "Rb3TmNb2O8", "space_group": "P-3m1", "property": "relaxed structure and formation energy", "method": {"name": "r²SCAN", "program": "our DFT code", "known_error": "On compounds of trivalent lanthanides with 4f in the core in our tests, it missed measured volumes by 1.5% and five formation enthalpies by 0.1 eV per atom on average. Its competing phases and elements may have used any of our builds. Put on one zero, their energies agreed within 0.13 meV per atom in nine of ten, but about one magnetic run in fifty ended in another state."}, "notes": ["A learned potential took the relaxation's first steps, and DFT finished it. No distortion of lower symmetry was looked for, except any that an order of spins or orbitals brings, so the crystal may be unstable against one.", "The hull is built from a list of measured and predicted phases of these elements, in the same method. Most of those were relaxed by a learned potential and then loosely by DFT, which in a few left the potential's cell as it was.", "A label such as Rb1 counts that element's sites, in the structure's order.", "The formation energy is relative to bcc Rb, hcp Tm (taken without spin, though weak 5d moments would lower that metal by about 25 meV per atom in r²SCAN with 4f frozen), bcc Nb and O₂ molecules.", "Our list of phases has no other structure of this formula, so none was compared.", "Tm is calculated as trivalent, with its 4f electrons held in the core, so their moment and levels are left out. Its PAW file is pslibrary's, regenerated with an added f projector that was set by agreement with VASP.", "Holding 4f in the core leaves false steps in formation energy from one lanthanide to the next. In our tests against measurement, and relative to La₂O₃, the sesquioxides in plain r²SCAN are bound too weakly by 0.4 eV for each Pr, 0.25 for Nd and 0.1 for Sm, and too strongly by up to 0.1 for Tb to Er and 0.2 for Tm. Gd's and Lu's, with 4f in the valence, are 0.15 and 0.2 too weak on that scale. The steps are smaller in alloys. The energy above the hull mostly cancels these steps. A frozen 4f shell overstates the lanthanides' contraction. In our r²SCAN tests against measured cells, insulators' volumes were typically 2% too large with Pr or Nd and 1 to 2% too small with Dy to Tm, against 0.5% too large with Y, La or Lu. Tm's empty 4f level may really lie below the conduction band, and narrow the gap.", "The gap in r²SCAN is usually too narrow, unless a real 4f level lies inside it."], "structure": {"cell": {"a": 6.145, "c": 7.876}, "sites": [["Rb", "1a", 0, 0, 0], ["Rb", "2d", "1/3", "2/3", 0.3166], ["Tm", "1b", 0, 0, 0.5], ["Nb", "2d", "1/3", "2/3", 0.7518], ["O", "2d", "1/3", "2/3", 0.9789], ["O", "6i", 0.1687, 0.8313, 0.6674]], "relaxed_in": "r²SCAN", "before_relaxation": {"source": "a calculated one from the Alexandria database", "space_group": "P-3m1", "cell": {"a": 6.239, "c": 8.038}, "sites": [["Rb", "1a", 0, 0, 0], ["Rb", "2d", "1/3", "2/3", 0.3075], ["Tm", "1b", 0, 0, 0.5], ["Nb", "2d", "1/3", "2/3", 0.7463], ["O", "2d", "1/3", "2/3", 0.9727], ["O", "6i", 0.1682, 0.8318, 0.6648]]}}, "values": {"formation_energy_eV_per_atom": -2.857, "energy_above_hull_meV_per_atom": 0, "band_gap_eV": 4.93, "gap_is_direct": false, "least_direct_gap_eV": 5.02, "density_g_per_cm3": 4.77, "volume_Å3_per_atom": 18.4, "magnetic_order_without_4f_moments": "none", "dimensions_of_bonding": 3, "is_polar": false, "nearest_neighbours_Å": {"Nb–O": 1.79, "Tm–O": 2.23, "Rb–O": 2.66}, "neighbours": {"Rb1": "12 O (6 at 3.18 and 6 at 3.55 Å)", "Rb2": "10 O (1 at 2.66, 6 at 3.08 and 3 at 3.27 Å)", "Tm": "6 O at 2.23 Å [TmO₆ octahedron]", "Nb": "4 O (1 at 1.79 and 3 at 1.87 Å) [NbO₄ tetrahedron]", "O1": "1 Nb at 1.79 Å and 4 Rb (1 at 2.66 and 3 at 3.55 Å)", "O2": "1 Nb at 1.87 Å, 1 Tm at 2.23 Å and 4 Rb (2 at 3.08, 1 at 3.18 and 1 at 3.27 Å)"}, "shortest_distances_of_other_pairs_Å": {"Rb–Nb": 3.43, "Rb–Tm": 3.83}, "lowest_mixture_of_other_formulas": [{"formula": "RbNbO3", "space_group": "P-1", "share_of_atoms": 0.39, "formation_energy_eV_per_atom": -2.728, "structure_is_from": "the Materials Project"}, {"formula": "Rb3NbO4", "space_group": "Pnma", "share_of_atoms": 0.364, "formation_energy_eV_per_atom": -2.359, "structure_is_from": "Alexandria"}, {"formula": "Tm11Nb3O24", "space_group": "P1", "share_of_atoms": 0.247, "formation_energy_eV_per_atom": -3.779, "structure_is_by_analogy": true}], "energy_above_that_mixture_meV_per_atom": -4}, "notes_on_the_results": {"notes": ["Through its 6 O, Tm shares corners with 6 Nb. Through its 4 O, Nb shares corners with 3 Tm. That count leaves out Rb.", "The relaxed crystal is itself among the listed phases, one from Alexandria.", "No moments survive from a start with parallel spins.", "The band gap is indirect, from M to Γ. The least direct gap lies at Γ."]}, "run_times": {"relaxation_and_ground_state": ["The learned potential PET-OMat, first guess at the structure, which DFT may not use (14 atoms): 7 s on 4 vCPUs (AMD EPYC).", "Our DFT code, r²SCAN single point, 2 runs (14 atoms): 16 s (36 k-points, spin-polarised) and 17 s (144 k-points) on 4 vCPUs (Intel Xeon).", "Our DFT code, r²SCAN relaxation (14 atoms, 36 k-points, 7 steps): 16 s on 4 vCPUs (Intel Xeon).", "Our DFT code, r²SCAN single point with band energies, 2 runs (14 atoms, 36 k-points): 10 s (bands at 9 k-points) and 15 s (bands at 38 k-points) on 4 vCPUs (Intel Xeon).", "Together these used 5.4 vCPU-minutes."]}}